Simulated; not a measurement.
{"step": "H in the N vacancy → the vacancy + H on a nearby anion, in a cell of charge +2", "site": "a vacancy of N", "place": "2.2 Å into the amorphous Si₃N₄ from interface 2, the N face, (000-1), of GaN under Si₃N₄", "stack": "Si₃N₄ on the polar faces of GaN", "series": ["the step H in the N vacancy → the vacancy + H on a nearby anion, in a cell of charge +2, at the N vacancy of amorphous Si₃N₄ in a stack of Si₃N₄ on the polar faces of GaN, by its depth at interface 2, the N face, (000-1), of GaN under Si₃N₄", "H in the N vacancy → the vacancy + H on a nearby anion, in a cell of charge +2, at the vacancy that N256 leaves in a stack of Si₃N₄ on the polar faces of Al₀.₂₅Ga₀.₇₅N, and in stacks of the same bonding, by the channel's share of Al"], "model": "The clean cell has 292 atoms and is 11.5 × 11.5 Å in the plane. It repeats 12 Å of GaN and 11 Å of amorphous Si₃N₄, with no vacuum. In the plane the GaN has r²SCAN's lattice constant (a = 3.184 Å). The film is one small network of about 3.0 g/cm³, which stands in for the glass. 10% of its atoms are H, which its band edges and permittivity leave out. Interface 1 has 13 Ga–N bonds to the film. Interface 2 has seven N–Si bonds to the film, with three threefold N atoms left unbonded to it. Both faces' bonding was chosen by counting electrons, to fill every bond and to offset the crystal's polarisation. In r²SCAN the highest filled level, which lies mostly on N in the film, is 0.4 eV over the channel's valence edge. The cell has one twofold N atom, five fourfold N atoms and one fivefold Si atom. The cell is one of 48 networks that were annealed by switching bonds under a model of springs, with 21 H atoms on chosen sorts of site. The learned potential PET-MAD relaxed the lowest, and r²SCAN chose among eight for a low energy, a clean gap, a small field in the channel and a usual density. The cell was aged until 47 anneals and pushes with PET-MAD proposed nothing that r²SCAN put 0.01 eV lower. r²SCAN then relaxed its atoms and its period. A real interface has many local structures, and this is only one.", "method": "Plane-wave PAW DFT in our DFT code, with waves that fade out about a cutoff of 510 eV and end at 561, the one k-point (¼, ¼, ¼) and 0.01 eV of Gaussian smearing. A model of springs sketched routes for this step, with its possible partners and the sides from which they meet. A learned potential followed those, and proposed 4 routes. The meta-GGA r²SCAN took a single point at each one's top, and relaxed the ends of each, with all atoms free in a fixed lattice. It ran a climbing-image nudged elastic band of five inner images on 2 of them, and the one with about the lowest top is given, with a preference for the named bonds and for low ends. The screened hybrid HSE06 then relaxed that route's ends and band again. The values in the double range-separated hybrid HISS are single points on HSE06's structures. A charge's periodic images are removed by this study's own solution of Komsa and Pasquarello's model for layered dielectrics. A band edge is the bulk's in the same functional, lined up by the potential in its layer. Every functional's start, top and end were solved with a search for lower electronic states. This is one step at one site of one model, and another mechanism can be lower. The energies have no vibrations, tunnelling or temperature.", "known_errors": "Against 10 measured activation energies of H₂'s reaction with dangling bonds and of the H's loss, with zero-point terms, HSE06 was 0.35 eV off on average (16% of their size). That missed our marks, but beat predicting no change between like cases. The others' mean misses were: HISS 0.36 eV (17%), r²SCAN 0.39 eV (18%). At the Si and Ge of a channel, its barriers counted from H₂ in the gas were on average 0.33 eV too low (21%), and its energies to free an H atom 0.48 eV too high (18%). Some of the measured barriers count from H₂ dissolved in the oxide, which could move that first error by 0.1 eV (6%) either way. Those are all in Si, SiGe, SiC or SiO₂, and no other material's, passivant's or step's energy was checked. In 162 cases drawn at random, a wider search from another seed found a top over 0.1 eV lower in r²SCAN for 11, by up to 1.05 eV (65% of its barrier). In 124 cases, VASP's r²SCAN barrier on the same structures differed by 0.01 eV on average (0.9%).", "notes": ["In HSE06, HISS and r²SCAN the start has spin or a change of bonds elsewhere in the stack. Its energy then depends on this thin cell, so no barrier or reaction energy uses it.", "In HSE06, HISS and r²SCAN the top has spin or a change of bonds elsewhere in the stack. Its energy then depends on this thin cell, so no barrier or reaction energy uses it.", "In r²SCAN the end has spin or a change of bonds elsewhere in the stack. Its energy then depends on this thin cell, so no barrier or reaction energy uses it."], "conventions": "The reaction energy is the end's less the start's. Each is this route's own local minimum, with the reactants or the products side by side, and their lowest form can lie well under it. Atoms keep their numbers in the clean stack, but for added ones and the site's own H, which follow those, and z runs across the layers. Each near atom is given in one periodic image, so a bond may cross the cell's edge. An IAO charge is an atom's charge in our DFT code's intrinsic atomic orbitals. This thin cell's gap is wider than the bulk's, so it can hold a carrier on atoms that it would leave in a thick layer.", "bonds_in_HSE06": {"broken": ["Si196–H293"], "formed": ["N263–H293"]}, "paths": {"HSE06": {"distance_along_it_angstrom": [0.0, 0.64, 1.24, 1.9, 2.34, 2.73, 3.13], "uncorrected_energy_eV": [0.0, 0.26, 1.34, 3.46, 2.72, 2.29, 2.17], "lengths_angstrom": {"Si196–H293": [1.48, 1.5, 1.55, 1.67, 1.96, 2.21, 2.3], "Si222–H293": [2.72, 2.45, 2.25, 2.1, 2.17, 2.31, 2.41], "N263–H293": [2.49, 2.28, 1.94, 1.28, 1.03, 1.02, 1.01]}}, "r²SCAN": {"distance_along_it_angstrom": [0.0, 0.63, 1.27, 1.91, 2.35, 2.76, 3.17], "uncorrected_energy_eV": [0.0, 0.26, 1.44, 3.44, 2.76, 2.33, 2.23], "lengths_angstrom": {"Si196–H293": [1.48, 1.5, 1.54, 1.67, 1.97, 2.22, 2.3], "Si222–H293": [2.72, 2.46, 2.24, 2.11, 2.19, 2.32, 2.41], "N263–H293": [2.49, 2.29, 1.92, 1.27, 1.03, 1.01, 1.02]}}}, "hydrogen's_vibrations_in_r²SCAN": {"moving_atoms_with_all_others_held": ["H293"], "harmonic_modes_per_cm": {"start": [827, 1045, 2151], "top": ["1461i", 1107, 1729], "end": [839, 1089, 3362]}, "zero_point_energy_to_add_eV": {"barrier": {"H": -0.074, "D": -0.052}, "reverse_barrier": {"H": -0.152, "D": -0.108}, "reaction_energy": {"H": 0.079, "D": 0.056}}}, "electrons_in_HSE06": {"gap of GaN, eV": 3.21, "start": {"iao_charges": {"H293": -0.21, "Si216": 1.48, "Si196": 1.29, "Si222": 1.49, "N263": -1.11}}, "top": {"iao_charges": {"H293": 0.16, "Si216": 1.49, "Si196": 0.92, "Si222": 1.47, "N263": -1.01}}, "end": {"iao_charges": {"H293": 0.29, "Si216": 1.48, "Si196": 0.71, "Si222": 1.47, "N263": -0.92}, "localised orbitals over the valence edge of GaN": [{"eV": 0.91, "spin": "both", "filling": 1.0, "largest_shares": {"Si196": 0.39, "H164": 0.08, "N268": 0.07, "N12": 0.07}}, {"eV": 3.74, "spin": "both", "filling": 0.0, "largest_shares": {"Si216": 0.18, "N171": 0.03, "N268": 0.03}}]}}, "ends_in_HSE06": {"start": [{"atom": "H293", "bonds_angstrom": {"Si196": 1.484}}, {"atom": "Si216", "bonds_angstrom": {"N292": 1.735, "N265": 1.735, "N171": 1.752, "N268": 1.859}, "bond_angles_degrees": [83.4, 91.7, 92.9, 98.0, 158.2, 161.8]}, {"atom": "Si196", "bonds_angstrom": {"H293": 1.484, "N12": 1.705, "N249": 1.735, "N263": 1.736}, "bond_angles_degrees": [100.8, 105.6, 107.2, 111.2, 114.3, 116.4]}, {"atom": "Si222", "bonds_angstrom": {"N268": 1.695, "N271": 1.749, "N263": 1.763, "N237": 1.796}, "bond_angles_degrees": [84.0, 91.3, 108.5, 117.5, 122.5, 127.6]}, {"atom": "N263", "bonds_angstrom": {"Si196": 1.736, "Si222": 1.763, "Si204": 1.867}, "bond_angles_degrees": [95.6, 104.6, 149.6]}], "end": [{"atom": "H293", "bonds_angstrom": {"N263": 1.014}}, {"atom": "Si216", "bonds_angstrom": {"N292": 1.727, "N265": 1.736, "N171": 1.76, "N268": 1.887}, "bond_angles_degrees": [83.2, 91.0, 92.9, 97.5, 157.2, 165.6]}, {"atom": "Si196", "bonds_angstrom": {"N12": 1.756, "N249": 1.785, "N263": 2.064}, "bond_angles_degrees": [99.9, 102.9, 105.5]}, {"atom": "Si222", "bonds_angstrom": {"N268": 1.688, "N271": 1.736, "N263": 1.807, "N237": 1.821}, "bond_angles_degrees": [81.8, 91.6, 112.6, 115.9, 119.8, 124.1]}, {"atom": "N263", "bonds_angstrom": {"H293": 1.014, "Si222": 1.807, "Si204": 1.947, "Si196": 2.064}, "bond_angles_degrees": [90.3, 92.6, 96.1, 107.3, 114.1, 154.9]}]}, "near_atoms_in_HSE06_angstrom": {"start": {"H293": [-1.5, 0.63, -0.08], "N263": [0.94, 0.81, -0.51], "Si196": [-0.42, 1.6, 0.22], "H163": [0.5, -1.26, 0.87], "Si222": [0.33, 0.2, -2.04], "N11": [0.47, -1.32, 1.88], "N12": [-0.39, 1.75, 1.92], "Ga24": [-0.86, -0.06, 2.52], "H164": [-2.56, -0.53, 0.85], "H161": [2.47, 0.96, 1.01], "N268": [-0.99, 1.15, -2.51], "N271": [0.39, -1.45, -2.63], "Si204": [2.74, 0.85, -1.03], "N6": [-2.61, -0.55, 1.86], "N249": [-0.86, 3.1, -0.53], "N237": [2.0, 0.51, -2.62], "N14": [2.65, 1.0, 2.0], "Ga27": [2.21, -0.79, 2.53], "Ga19": [1.37, 2.36, 2.52], "Si220": [-1.21, 2.79, -2.15], "N173": [3.67, -0.5, -0.7], "Si212": [1.98, -1.15, -3.28], "H184": [2.61, 3.03, -0.35], "Si216": [-2.8, 0.94, -2.88], "N183": [3.38, 2.5, -0.78], "Ga17": [-1.85, 2.97, 2.51], "N265": [-2.49, -0.48, -3.83], "N292": [-2.87, 2.63, -2.49]}, "top, those over 0.1 Å from the start": {"H293": [0.0, 0.0, 0.0], "Si196": [-0.61, 1.53, 0.23], "H163": [0.51, -1.39, 0.9]}, "end, those over 0.1 Å from the start": {"H293": [0.97, 0.02, 0.27], "N263": [0.99, 0.72, -0.46], "Si196": [-0.82, 1.47, 0.2], "H163": [0.38, -1.46, 0.88], "H161": [2.61, 1.01, 0.97], "N268": [-0.93, 1.2, -2.59], "Si204": [2.83, 0.86, -1.08]}}, "other_routes_in_r²SCAN": ["Its top lies 0.01 eV over the given one's."], "run_times": ["r²SCAN relaxation in our DFT code (292 atoms): 60 s on 16 vCPUs (AMD EPYC).", "r²SCAN single point with a search for lower states in our DFT code, 4 runs (292 atoms): 124 to 366 s each on 16 vCPUs (AMD EPYC, Intel Xeon).", "sketches of the reaction's routes from a model of springs: 4 s on 2 vCPUs (AMD EPYC).", "searches for saddles and their ends with a learned potential, and not DFT (292 atoms): 48 s on one shared H100.", "r²SCAN single point in our DFT code, 4 runs (292 atoms): 55 to 93 s each on 16 vCPUs (AMD EPYC, Intel Xeon).", "r²SCAN relaxation of a reaction's end in our DFT code, 8 runs (292 atoms): 108 to 838 s each on 16 vCPUs (AMD EPYC, Intel Xeon, Intel Xeon 6975P-C).", "r²SCAN elastic band in our DFT code, 2 runs (292 atoms): 969 to 1,775 s each on 16 vCPUs (AMD EPYC, Intel Xeon).", "HSE06 relaxation in our DFT code (292 atoms): 520 s on 16 vCPUs (AMD EPYC).", "HSE06 single point with a search for lower states in our DFT code (292 atoms): 599 s on 32 vCPUs (AMD EPYC).", "HSE06 relaxation of a reaction's end in our DFT code, 2 runs (292 atoms): 15 to 19 s each on one H100.", "HSE06 elastic band in our DFT code (292 atoms): 122 s on one H100.", "HSE06 single point with a search for lower states in our DFT code, 3 runs (292 atoms): 38 to 43 s each on one H100.", "HISS single point with a search for lower states in our DFT code, 3 runs (292 atoms): 54 to 71 s each on one H100.", "HISS single point with a search for lower states in our DFT code (292 atoms): 620 s on 32 vCPUs (AMD EPYC).", "r²SCAN displacements of hydrogen in our DFT code, 3 runs (292 atoms): 170 to 261 s each on 16 vCPUs (AMD EPYC)."]}